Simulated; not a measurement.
{"formula": "LiNiPO4", "space_group": "Pnma", "property": "magnetic ordering temperature, exchange couplings and magnons", "method": {"name": "r²SCAN+U (U = 2.4 eV on Ni) fit to collinear orders' energies, with a classical Monte Carlo", "program": "The DFT code and UppASD 6.0.2", "known_error": "On oxides and fluorides with a U it was mostly too low, and came within a quarter of the measured ordering temperature for 7 of 9 in our first test but only 1 of 11 in a second, where it gave 0.1 to 2 times the measured one, and it was far too high for a ferromagnetic iodide."}, "notes": ["These values belong to the calculated collinear order, which may well not be the real one, and another order would have others.", "The couplings are from the energies of collinear orders, with the relaxed crystal held. 15 runs were made, in cells of up to 56 atoms. The k-meshes have 16 to 36 points.", "The model leaves out anisotropy, which can hold a collinear order against a small gain.", "The Curie–Weiss temperature is much rougher than an ordering temperature, and can have the wrong sign where couplings compete.", "A coupling's neighbours are the number of such pairs that an atom of its first site has, on average.", "With the same couplings, quantum spins S would have mean-field and Curie–Weiss temperatures (S + 1)/S times as large as these classical ones.", "With a U the couplings and magnons may still be too strong. Classical spins order too low, which can hide that in the temperature.", "The remaining notes are on the crystal's structure and ground state.", "In our tests on oxides of divalent Mn or Ni, the gap in r²SCAN with a U was mostly too narrow, by up to 1.8 eV.", "r²SCAN+U can choose the wrong magnetic order, or give one to a crystal that really has none."], "caution": "Some of these results are doubtful; see the notes after them.", "values": {"neel_temperature_K": null, "mean_field_temperature_K": null, "curie_weiss_temperature_K": -39, "model_keeps_the_order": false, "magnon_bandwidth_meV": null, "mean_spins_with_what_they_induce_μB": {"Ni": 2.0}, "chief_couplings": [{"pair": "Ni–Ni", "distance_Å": 3.78, "neighbours": 4, "spins": "opposed", "J_meV": -1.38}, {"pair": "Ni–Ni", "distance_Å": 4.68, "neighbours": 2, "spins": "parallel", "J_meV": 0.09}, {"pair": "Ni–Ni", "distance_Å": 5.39, "neighbours": 2, "spins": "opposed", "J_meV": -1.29}, {"pair": "Ni–Ni", "distance_Å": 5.47, "neighbours": 2, "spins": "parallel", "J_meV": 0.02}, {"pair": "Ni–Ni", "distance_Å": 5.61, "neighbours": 2, "spins": "parallel", "J_meV": 0.17}, {"pair": "Ni–Ni", "distance_Å": 5.85, "neighbours": 2, "spins": "parallel", "J_meV": -1.21}, {"pair": "Ni–Ni", "distance_Å": 6.24, "neighbours": 2, "spins": "opposed", "J_meV": -0.02}]}, "measured": ["The measured magnetic order is antiferromagnetic, at 5 K, by neutron diffraction, on a single crystal (Jensen et al., arXiv:0901.2238, 2009).", "The measured Néel temperature is 21.7 K, where long-range incommensurate order sets in, by neutron scattering, on a single crystal (Vaknin et al., arXiv:cond-mat/0401441, 2004).", "A real order can be non-collinear, or repeat over a longer distance than any of the few arrangements that are calculated.", "Measured: Curie-Weiss temperature -79 K (orthorhombic)."], "structure": {"cell": {"a": 10.036, "b": 5.852, "c": 4.676}, "sites": [["Li", "4a", 0, 0, 0], ["Ni", "4c", 0.2253, 0.25, 0.4828], ["P", "4c", 0.4065, 0.25, 0.917], ["O", "4c", 0.0496, 0.25, 0.703], ["O", "4c", 0.4017, 0.25, 0.2424], ["O", "8d", 0.165, 0.5417, 0.2758]], "relaxed_in": "r²SCAN+U (U = 2.4 eV on Ni)", "starting_structure": "a measured one from the Crystallography Open Database"}, "ground_state": {"method": "r²SCAN+U", "program": "dft", "energy_above_hull_meV_per_atom": 0, "magnetic_order": "antiferromagnetic"}, "notes_on_the_results": {"notes": ["They are fitted to E = −Σ J e·e over pairs of unit vectors, so a positive J favours parallel spins. There are 7 couplings, out to 6.2 Å, which take in those of longer bonds. The fit misses the energies by 0.01 meV per spin, where those energies span 8.1 meV per spin.", "All of one atom's couplings add up to: Ni +6.25 meV. In such a sum each counts as positive where it favours this order. In the model, parallel spins lie 8.1 meV per spin above this order, with the structure held.", "Cooled in UppASD, the model ends in a spiral or canted state, 0.06 meV per spin below this order. That gain is 1.9% of the cooled state's energy. In that state the Ni–Ni pairs at 3.78 Å that are opposed in this order have a mean cosine of −0.84, and the Ni–Ni pairs at 5.85 Å that are parallel in this order have a mean cosine of +0.42.", "In a classical Monte Carlo (UppASD) the cooled state orders at 14 K, against 25 K in mean field. Since that state isn't the collinear order that was calculated, neither of its temperatures is given as a value."]}, "run_times": {"this_property": ["r²SCAN+U single point, 3 runs (28 atoms, 36 k-points, spin-polarised): 20 to 32 s each on 4 vCPUs (AMD EPYC), summing to 82 s.", "r²SCAN+U single point, 12 runs (spin-polarised): from 9 s (28 atoms, 36 k-points) to 18 s (56 atoms, 16 k-points) on 16 vCPUs (AMD EPYC), summing to 2.8 min.", "UppASD, classical Heisenberg Monte Carlo temperature scan with the model's ground state (4 spins and 32 couplings per cell, supercells of some thousands of spins): 29 s on 16 vCPUs (AMD EPYC).", "Together these used 58 vCPU-minutes."]}}